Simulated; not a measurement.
{"formula": "Bi2S3", "space_group": "Pnma", "property": "point defect", "of": {"defect": "F on S's site", "site": ["S", "4c", 0.2141, 0.25, 0.3067]}, "method": {"name": "HSE06 supercell at one k-point, with the atoms held where r²SCAN+rVV10 left them after a search in PBEsol, and corrected for its size", "program": "VASP 6.6.1, with our DFT code for the band gap and the permittivities, and pydefect 0.10.1 for the correction", "known_error": "Twenty donors' levels were 0.13 eV from measured ones on average, but the eight deeper than 0.1 eV were 0.3 off and the worst 1.2."}, "notes": ["Only the nearest neighbours are listed, so longer bonds may be left out.", "The remaining notes are on the crystal's structure and ground state.", "Without spin–orbit coupling, the gap in r²SCAN+rVV10 of a compound of Pb, Bi or Po can be far wider than the real one, as it is in PbTe and Bi₂Te₃.", "With spin–orbit coupling a gap in r²SCAN+rVV10 is usually too narrow, so it needn't be nearer the real one than the gap without."], "caution": "Some of these results are doubtful; see the notes after them.", "structure": {"cell": {"a": 11.361, "b": 3.987, "c": 11.076}, "sites": [["Bi", "4c", 0.0133, 0.25, 0.1743], ["Bi", "4c", 0.3393, 0.25, 0.9672], ["S", "4c", 0.0491, 0.25, 0.6286], ["S", "4c", 0.2141, 0.25, 0.3067], ["S", "4c", 0.3784, 0.25, 0.5572]], "relaxed_in": "r²SCAN+rVV10", "starting_structure": "a measured one from the Crystallography Open Database"}, "values": {"host_band_gap_eV": 1.99, "stable_charges": [1, -1], "further_charges_may_be_stable": true, "transition_levels": [{"charges": "+1/-1", "above_valence_band_eV": 1.94, "below_conduction_band_eV": 0.04}]}, "ground_state": {"method": "r²SCAN+rVV10", "program": "our DFT code", "energy_above_hull_meV_per_atom": 0, "magnetic_order": "none"}, "notes_on_the_results": {"notes": ["Charges from +1 to −1 were calculated, in a supercell of 60 atoms whose images lie 11.1 Å apart. There, at one mean-value k-point, away from Γ, VASP relaxed twelve defect structures with PBEsol, and then, with r²SCAN+rVV10, the best at each charge that the defect held. A relaxation stops, often at its first step in the second functional, once it is predicted to gain under 4 meV more in the first or 8 meV in the second, and that gain is counted. One that runs out of steps may have up to 50 meV left. The size correction (after Kumagai and Oba) uses a static permittivity of 19 to 95 by axis. Of three sites it is on the one that is lowest at a charge of +1, by 0.01 and 0.26 eV in PBEsol. Its other charges were started only there, and on another site its levels may differ.", "VASP then ran HSE06 on two of the defect's structures and on the perfect cell, with the atoms held. Those are the states that were stable in r²SCAN or might become so, and the hybrid hasn't tested any other charge. The valence-band top is the perfect cell's highest level, moved by r²SCAN's step from its k-point to the true top, and the gap of 2.0 eV is HSE06's by our DFT code. These values leave out spin–orbit coupling, which narrows the ground state's gap by 0.47 eV.", "As the Fermi level rises through the gap, the defect's charge goes from +1 to −1. (+1/−1) lies 1.94 eV above the valence-band top and 0.04 eV below the conduction-band bottom. It takes more than one electron at once, but there the charge 0 lies 0.04 eV higher by a hydrogen-like estimate, so near that a negative U isn't shown.", "Counting from the valence-band top, the study from r²SCAN+rVV10's energies, in the same gap, has (+1/−1) at 1.90 eV.", "At a charge of +1, it has 3 Bi at 2.43 to 2.72 Å, where S had 3 Bi at 2.71 to 2.74 Å, and lies 0.7 Å off the site. At a charge of −1, it has 2 Bi at 2.24 to 2.69 Å, where S had 3 Bi at 2.71 to 2.74 Å, and lies 1.4 Å off the site.", "The level (+1/−1) lies so near the conduction-band bottom that the charge −1 may not be stable.", "The remaining notes are on the crystal's structure and ground state.", "Only estimates put some other structures of this formula higher, so one may still be lower. They rest partly on a stored DFT result in ABINIT's r²SCAN, shifted by a fit to the scale of our DFT code's r²SCAN+rVV10, and partly on a structure that a learned potential relaxed, and DFT didn't."]}, "run_times": {"this_property": ["Our DFT code, r²SCAN single point, 2 runs (20 atoms): 8 s (20 k-points) and 15 s (90 k-points) on 4 vCPUs (AMD EPYC).", "Our DFT code, r²SCAN single point with band energies, 3 runs (20 atoms, 20 k-points): from 5 s (bands at 22 k-points) to 7 s (bands at 44 k-points) on 16 vCPUs (AMD EPYC), summing to 19 s.", "Our DFT code, r²SCAN single point with band energies, 3 runs (20 atoms): from 9 s (20 k-points, bands at 10 k-points) to 18 s (48 k-points, bands at 4 k-points) on 4 vCPUs (AMD EPYC), summing to 36 s.", "Our DFT code, HSE06 single point with band energies (20 atoms, 24 k-points, bands at 5 k-points): 73 s on 32 vCPUs (AMD EPYC).", "Our DFT code, r²SCAN DFPT Γ-point phonons, permittivity and Born charges with their ground state (20 atoms, 32 k-points, 108-point k-mesh for the density and further k-points of its own for the field's response): 1.8 min on 16 vCPUs (AMD EPYC).", "pydefect, finite-size charge corrections, 13 runs: 2 to 3 s each on 4 vCPUs, summing to 30 s.", "Its runs, timed or not, include those on the perfect crystal, and the semilocal search for the defect's structures."]}}